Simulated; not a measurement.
{"formula": "Ag2Ti4O9", "space_group": "C2/m", "property": "vacancy", "of": {"defect": "Ag vacancy", "site": ["Ag", "4i", 0.0187, 0, 0.38], "charge": 0}, "method": {"name": "r²SCAN supercell, relaxed in a fixed cell", "program": "dft", "known_error": "In 25 pure metals the vacancy's energy was 0.3 eV from the measured one on average and up to 1.1 eV off, and five vacancies other than O's in compounds with a gap were 0.2 to 1.1 eV too low; no alloy or metallic compound was checked, and of magnetic compounds only two oxides, whose O vacancies were 0.3 and 0.9 eV too high."}, "notes": ["It is in a supercell of 90 atoms that repeats every 10.4 Å.", "In the compound the chemical potential of Ag is at most its element's, and wherever it is lower, the vacancy costs less by as much.", "Only the neutral defect was calculated, though in a crystal with a gap a charged one may cost less.", "An element's sites are numbered in the order in which the structure lists them.", "The remaining notes are on the crystal's structure and ground state.", "r²SCAN puts Cu's and Ag's filled d levels too high, so such a compound's gap is typically 0.8 to 1.5 eV too narrow, and can close."], "caution": "Some of these results are doubtful; see the notes after them.", "structure": {"cell": {"a": 17.558, "b": 3.721, "c": 12.132, "beta": 110.05}, "sites": [["Ag", "4i", 0.0187, 0, 0.38], ["Ag", "4i", 0.0599, 0, 0.1582], ["Ti", "4i", 0.2564, 0, 0.8363], ["Ti", "4i", 0.3017, 0, 0.6085], ["Ti", "4i", 0.3454, 0, 0.3818], ["Ti", "4i", 0.3854, 0, 0.1441], ["O", "4i", 0.144, 0, 0.8439], ["O", "4i", 0.1873, 0, 0.6333], ["O", "4i", 0.229, 0, 0.421], ["O", "4i", 0.2708, 0, 0.2058], ["O", "4i", 0.3189, 0, 0.9815], ["O", "4i", 0.3437, 0, 0.7662], ["O", "4i", 0.3881, 0, 0.5505], ["O", "4i", 0.4306, 0, 0.3348], ["O", "4i", 0.4813, 0, 0.136]], "relaxed_in": "r²SCAN", "starting_structure": "a calculated one from the Materials Cloud three-dimensional crystals database, as copied in the data set Massive Atomic Diversity"}, "values": {"formation_energy_with_its_atom_put_in_its_element_eV": 0.76, "the_same_with_no_atom_moved_eV": 0.9, "element_as": "fcc Ag (space group Fm-3m)", "change_of_net_moment_muB": 1.0}, "ground_state": {"method": "r²SCAN", "program": "dft", "energy_above_hull_meV_per_atom": 20, "magnetic_order": "none"}, "notes_on_the_results": {"notes": ["Of the sites that DFT relaxed, the cheapest is Ag1. In the unrelaxed cell, electrons or holes crowd the bands, for which our own rough estimate has taken 0.30 eV off. Without such corrections, relaxing gains 0.40 eV.", "Relaxing moves the nearest atoms: 4 O by 0.09 Å outwards.", "The crystal's gap in r²SCAN is 1.96 eV, and the vacancy leaves 1.0 holes in the valence band or near it. Electrons or holes crowd the band of so small a cell, and an estimate of that, 0.03 eV, has been taken off the energy.", "Many real oxides, nitrides and halides trap a hole on one or two anions beside a cation's vacancy, and a functional without exact exchange tends to spread it. So such a vacancy's empty levels may lie much deeper in the gap, and nothing here shows that it is a shallow acceptor.", "A learned potential (PET-OMat) gave DFT its first guesses, and found no other low minimum by pushing the atoms around this vacancy. Also relaxed: Ag2, 0.36 eV higher (its largest move is O's 0.28 Å)."]}, "run_times": {"this_property": ["The learned potential PET-OMat, relaxations of a supercell with a vacancy (89 atoms, 2 defect positions): 2.4 min on 16 vCPUs (AMD EPYC).", "r²SCAN relaxation in a fixed cell, 5 runs (9 k-points): from 47 s (89 atoms, 10 steps) to 1.9 min (89 atoms, spin-polarised, 6 steps) on 16 vCPUs, summing to 6.0 min.", "r²SCAN single point, 8 runs: from 13 s (30 atoms, 54 k-points) to 2.6 min (89 atoms, 18 k-points, spin-polarised) on 16 vCPUs, summing to 11 min.", "r²SCAN single point (30 atoms, 27 k-points): 45 s on 4 vCPUs (Intel Xeon).", "Together these used 5.3 vCPU-hours.", "Its runs, timed or not, include those on the perfect crystal, but not any shared ones behind its element's energy."]}}